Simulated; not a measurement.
{"material": "amorphous Hf₆₇Al₃₃ oxide", "family": "amorphous high-κ oxides", "design": {"base": "Hf", "second": "Al", "second_percent": 33, "third": null, "third_percent": 0, "fourth": null, "fourth_percent": 0, "nitrogen": 0}, "nominal_atomic_percent": {"Al": 11.64, "Hf": 23.63, "O": 64.73}, "method": "One cell of this glass, which learned potentials quenched from the melt and DFT then relaxed. One cell's values scatter about the glass's. Springs kept the hot anions from pairing. So fast a quench leaves more disorder than a real glass has, and the composition may really crystallise or unmix. VASP then calculated the cells in r²SCAN+rVV10 at one k-point, without spin. A cell counts as relaxed if no force is over 0.15 eV/Å. A learned potential proposes how the ions follow a strain or a field, and directions in which it slides are pinned. That can leave one cell's modulus a fifth too high. The moduli are Voigt's averages, an upper bound. Neighbours are counted within 1.32 times the cation's usual distance to its three nearest anions, and their means are over the cations. The mean bond length averages each kind of bond's median. The formation energy is from the elements' crystals and molecules, whose runs had their own cutoff and k-meshes, with no correction. The electrons' responses are plain r²SCAN's. The spectrum is of independent electrons on a finer mesh, with the empty bands raised by HSE06's shift. Tauc's line is fitted where α is 30,000 to 200,000 per cm, and no gap is given where it ends well below the cells' lowest transitions. The index is at 633 nm, from ε∞ in a finite field, with that spectrum's dispersion.", "check_against_measurements": {"summary": "Against measurements on dense films and bulk glasses of oxides and oxynitrides, this method's mean error, and its root-mean-square error in a change, were: density 1% low and 5% (45 cases); Young's modulus 18% low and 21% (29 cases); index 1% high and 3% (34 cases); dielectric constant κ 3% low and 37% (76 cases); Tauc gap 13% low and 23% (31 cases, and 1 with no value). Over amorphous materials of all sorts, they were 1% high and 2% for 50 bond lengths, and 1% high and 13% for 53 coordination numbers. No formation energy or thermal conductivity was compared.", "properties": {"density": {"bar": "met", "least_change_taken_as_resolved": "12%"}, "Young's modulus": {"bar": "missed, with an error in a change of 21% (23% among films), against a bar of 11% and 64% for predicting no change", "least_change_taken_as_resolved": "26%"}, "refractive index": {"bar": "missed, with an error in a change of 4.1% among films, against a bar of 3.5% and 19% for predicting no change", "least_change_taken_as_resolved": "7%"}, "dielectric constant κ": {"bar": "missed, with an error in a change of 37% (45% among films), against a bar of 15% and 90% for predicting no change", "least_change_taken_as_resolved": "57%"}, "Tauc gap": {"bar": "missed, with an error in a change of 23%, against a bar of 9% and 39% for predicting no change", "least_change_taken_as_resolved": "26%"}, "mean bond length": {"bar": "missed, with an error in a change of 2.7% among films, against a bar of 2% and 22% for predicting no change", "least_change_taken_as_resolved": "4%"}, "mean coordination number": {"bar": "missed, with an error in a change of 13% (15% among films), against a bar of 10% and 69% for predicting no change", "least_change_taken_as_resolved": "17%"}}}, "atoms_in_the_cell": {"Al": 12, "Hf": 24, "O": 66}, "density_g_per_cm3": 7.718, "youngs_modulus_gpa": 142.609, "mean_coordination": 5.75, "mean_bond_length_angstrom": 2.021, "formation_energy_ev_per_atom": -3.563, "static_dielectric_constant": 14.331, "refractive_index": 1.969, "tauc_gap_ev": 5.677, "bulk_modulus_gpa": 105.847, "shear_modulus_gpa": 55.905, "electronic_dielectric_constant": 3.781, "hse06_gap_between_levels_at_gamma_ev": 5.434, "failures": [], "structure_from_the_learned_potential": {"cubic_cell_side_angstrom": 10.718, "positions_angstrom": {"Al": [[4.855, 8.296, 5.71], [2.273, 5.34, 3.847], [8.78, 4.027, 8.859], [4.079, 7.744, 2.598], [6.442, 9.216, 10.709], [5.846, 2.439, 10.671], [7.142, 6.324, 9.008], [5.263, 4.893, 1.977], [0.651, 4.542, 1.315], [8.245, 8.479, 6.279], [7.785, 3.456, 4.732], [3.597, 10.268, 0.499]], "Hf": [[5.99, 0.359, 5.992], [4.509, 6.994, 10.235], [8.945, 2.298, 1.687], [3.493, 5.81, 6.971], [10.092, 10.345, 3.293], [3.212, 9.405, 8.32], [10.366, 5.617, 6.171], [2.512, 0.594, 5.447], [6.872, 5.746, 6.113], [8.563, 5.96, 1.224], [1.143, 8.016, 1.868], [7.211, 8.59, 3.559], [0.382, 2.652, 4.135], [3.014, 3.662, 10.039], [0.756, 0.716, 0.19], [0.791, 2.872, 7.892], [8.537, 0.727, 8.991], [1.38, 8.099, 5.334], [1.112, 5.992, 9.174], [3.435, 2.287, 2.161], [4.64, 3.396, 4.857], [10.522, 8.973, 8.128], [6.137, 2.904, 7.815], [6.325, 0.618, 2.269]], "O": [[10.243, 4.92, 8.093], [1.033, 4.278, 3.106], [3.922, 4.405, 3.094], [9.522, 2.479, 8.207], [3.273, 7.475, 8.6], [7.315, 2.75, 9.541], [3.06, 4.721, 5.336], [9.02, 2.668, 3.812], [8.377, 5.44, 9.971], [0.423, 3.63, 5.908], [6.77, 2.376, 5.711], [0.224, 9.744, 1.347], [0.621, 4.402, 10.231], [10.09, 7.83, 6.345], [8.729, 9.736, 7.613], [7.655, 7.186, 4.954], [8.684, 4.764, 5.492], [2.496, 0.668, 1.435], [1.698, 2.122, 9.624], [0.87, 6.196, 4.719], [0.087, 1.536, 2.26], [7.403, 10.572, 10.333], [6.986, 5.072, 1.841], [0.312, 8.534, 3.576], [5.165, 8.036, 3.944], [4.815, 6.555, 1.5], [2.522, 2.137, 4.04], [4.719, 3.628, 0.775], [6.499, 9.108, 6.109], [10.477, 10.613, 9.244], [8.364, 0.334, 2.402], [4.724, 9.25, 10.013], [1.406, 6.414, 7.18], [7.832, 7.029, 7.522], [2.411, 4.314, 8.178], [1.543, 9.327, 7.134], [4.698, 2.62, 9.21], [4.849, 0.958, 0.752], [8.305, 7.709, 2.152], [6.058, 9.353, 1.731], [9.614, 1.631, 10.683], [6.708, 7.567, 10.23], [0.397, 0.664, 4.717], [6.755, 0.928, 7.772], [0.162, 7.679, 9.546], [4.228, 9.909, 6.625], [0.217, 6.356, 1.328], [6.341, 4.513, 4.421], [2.859, 5.744, 10.393], [2.499, 9.605, 4.512], [2.155, 3.43, 1.149], [5.279, 6.827, 6.64], [6.277, 10.559, 4.076], [3.223, 7.47, 5.758], [5.422, 5.684, 9.147], [2.569, 6.916, 3.034], [9.595, 4.199, 1.54], [1.644, 1.365, 7.029], [5.132, 2.052, 3.262], [2.355, 10.244, 9.885], [6.989, 2.31, 1.337], [3.159, 8.722, 1.389], [5.057, 4.275, 6.724], [4.327, 1.605, 5.91], [8.727, 9.514, 4.603], [7.421, 4.516, 7.757]]}}, "structure_relaxed_by_dft": {"cubic_cell_side_angstrom": 10.681, "positions_angstrom": {"Al": [[4.842, 8.263, 5.692], [2.254, 5.323, 3.836], [8.742, 4.01, 8.84], [4.064, 7.727, 2.594], [6.429, 9.176, 10.658], [5.821, 2.441, 10.641], [7.105, 6.269, 8.951], [5.258, 4.869, 2.007], [0.648, 4.502, 1.307], [8.224, 8.453, 6.252], [7.744, 3.436, 4.694], [3.583, 10.231, 0.483]], "Hf": [[5.981, 0.354, 5.969], [4.488, 6.97, 10.218], [8.912, 2.28, 1.683], [3.489, 5.795, 6.967], [10.069, 10.303, 3.27], [3.22, 9.371, 8.287], [10.309, 5.619, 6.159], [2.509, 0.566, 5.452], [6.842, 5.721, 6.069], [8.556, 5.948, 1.215], [1.141, 7.988, 1.819], [7.195, 8.568, 3.535], [0.388, 2.632, 4.147], [3.009, 3.659, 10.016], [0.762, 0.725, 0.185], [0.781, 2.889, 7.879], [8.514, 0.725, 8.953], [1.384, 8.071, 5.293], [1.097, 5.981, 9.156], [3.419, 2.261, 2.166], [4.589, 3.374, 4.847], [10.502, 8.953, 8.09], [6.104, 2.898, 7.788], [6.303, 0.602, 2.246]], "O": [[10.197, 4.915, 8.074], [1.021, 4.251, 3.101], [3.877, 4.381, 3.083], [9.469, 2.474, 8.163], [3.255, 7.439, 8.578], [7.282, 2.759, 9.518], [3.036, 4.715, 5.329], [8.998, 2.645, 3.804], [8.351, 5.424, 9.938], [0.418, 3.636, 5.897], [6.742, 2.37, 5.693], [0.212, 9.71, 1.318], [0.613, 4.355, 10.182], [10.06, 7.823, 6.309], [8.698, 9.706, 7.593], [7.633, 7.159, 4.918], [8.639, 4.735, 5.47], [2.484, 0.637, 1.443], [1.71, 2.116, 9.583], [0.857, 6.17, 4.705], [0.092, 1.52, 2.262], [7.376, 10.555, 10.324], [6.977, 5.065, 1.834], [0.323, 8.5, 3.539], [5.157, 7.996, 3.935], [4.796, 6.523, 1.514], [2.525, 2.128, 4.053], [4.7, 3.621, 0.79], [6.482, 9.073, 6.099], [10.455, 10.592, 9.195], [8.33, 0.314, 2.389], [4.714, 9.225, 9.959], [1.381, 6.416, 7.165], [7.832, 6.994, 7.476], [2.399, 4.327, 8.162], [1.556, 9.324, 7.084], [4.674, 2.608, 9.184], [4.818, 0.96, 0.74], [8.302, 7.714, 2.117], [6.007, 9.3, 1.712], [9.586, 1.639, 10.635], [6.676, 7.53, 10.162], [0.414, 0.635, 4.71], [6.747, 0.927, 7.749], [0.187, 7.694, 9.543], [4.218, 9.87, 6.588], [0.219, 6.313, 1.305], [6.294, 4.488, 4.371], [2.824, 5.738, 10.397], [2.532, 9.563, 4.458], [2.129, 3.386, 1.146], [5.272, 6.814, 6.645], [6.256, 10.508, 4.052], [3.218, 7.435, 5.743], [5.371, 5.632, 9.125], [2.55, 6.907, 3.032], [9.562, 4.173, 1.536], [1.635, 1.387, 7.007], [5.113, 2.032, 3.26], [2.341, 10.208, 9.841], [6.953, 2.313, 1.348], [3.154, 8.673, 1.349], [5.042, 4.268, 6.691], [4.315, 1.596, 5.922], [8.7, 9.491, 4.598], [7.377, 4.527, 7.748]]}}, "run_times": ["melt and quench on the learned potential PET-MAD-S 1.6 (with VASP's single points, to correct its pressure), 6 runs (102 atoms): 4,444 to 5,079 s each on 4 vCPUs (AMD EPYC).", "r²SCAN+rVV10 relaxation in VASP, 6 runs (102 atoms): 190 to 485 s each on 16 vCPUs (AMD EPYC, Intel Xeon).", "r²SCAN response to a field in VASP, 4 runs (102 atoms): 680 to 2,172 s each on 16 vCPUs (AMD EPYC, Intel Xeon).", "r²SCAN+rVV10 force constants in VASP, 4 runs (102 atoms): 431 to 761 s each on 16 vCPUs (AMD EPYC).", "r²SCAN+rVV10 elastic constants in VASP, 5 runs (102 atoms): 866 to 2,254 s each on 16 vCPUs (AMD EPYC, Intel Xeon).", "HSE06 levels in VASP, 4 runs (102 atoms): 138 to 263 s each on 16 vCPUs (AMD EPYC, Intel Xeon).", "r²SCAN optical spectrum in VASP, 4 runs (102 atoms): 294 to 1,112 s each on 16 vCPUs (AMD EPYC).", "r²SCAN+rVV10 elastic constants in VASP, with no result: 1,094 s on 16 vCPUs (AMD EPYC)."]}